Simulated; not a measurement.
{"formula": "Y3Mg9Rh2", "space_group": "Immm", "property": "Bader charges", "method": {"name": "r²SCAN, with Bader's analysis of the density", "program": "our DFT code", "known_error": "In our tests on over 100 crystals, our DFT code's and VASP's mean charges of an element differed by 0.01 e in the median, and by about 0.3 e at most, in perchlorates, where our DFT code's match a calculation with all the electrons."}, "notes": ["Sites are numbered by element in the order of the structure's list, and are given only where an element's atoms differ by 0.05 e or more.", "A Bader charge is not an oxidation state: in a salt it's usually smaller, and in an alloy it also counts how the atoms share the space.", "Our own script averages the atoms' charges, and gives any maximum of the density on a bond between two like atoms of a non-metal or metalloid to those atoms.", "Electrons between the atoms, as in an electride, count as an atom's unless the density has a maximum there."], "structure": {"cell": {"a": 4.899, "b": 10.7, "c": 12.055}, "sites": [["Y", "2a", 0, 0, 0], ["Y", "4i", 0, 0, 0.3112], ["Mg", "2d", 0.5, 0, 0.5], ["Mg", "8l", 0, 0.2787, 0.1271], ["Mg", "8l", 0, 0.3614, 0.369], ["Rh", "4h", 0, 0.154, 0.5]], "relaxed_in": "r²SCAN", "starting_structure": "a calculated one from the Alexandria database"}, "values": {"mean_charges_e": {"Y": 1.25, "Mg": 0.72, "Rh": -4.7}, "charges_of_unlike_sites_e": {"Y1": 0.82, "Y2": 1.46, "Mg1": 1.33, "Mg2": 0.8, "Mg3": 0.48}, "mean_basin_volumes_Å3": {"Y": 21.2, "Mg": 14.9, "Rh": 55.1}, "electrons_outside_the_atoms_per_formula_unit": 0.82}, "ground_state": {"method": "r²SCAN", "program": "our DFT code", "energy_above_hull_meV_per_atom": 98, "magnetic_order": "none"}, "notes_on_the_results": {"notes": ["The density has maxima away from the nuclei, whose 0.82 electrons per formula unit belong to no atom.", "The basins leave out 2% of the cell, where the density is under 0.001 electrons per bohr³ or belongs to no atom."]}, "run_times": {"this_property": ["Our DFT code, r²SCAN single point with Bader charges (14 atoms, 320 k-points): 45 s on 16 vCPUs (Intel Xeon)."]}}